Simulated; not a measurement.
{"formula": "Rb2ScNpSe4", "space_group": "P2/m", "property": "effective masses", "method": {"name": "r²SCAN+rVV10 without spin–orbit coupling or phonons, as the bare bands' conductivity masses, averaged over each edge's carriers at 300 K", "program": "The DFT code and BoltzTraP2 26.3.1", "known_error": "We have no test on magnets or on f bands, whose masses depend strongly on the functional."}, "notes": ["A carrier's mass is the harmonic mean over directions.", "The distance to the next band is the least at one k-point, among the states within 0.1 eV of the edge.", "The moments are held in their order, which a real crystal may have lost at 300 K. Another order, even of nearly the same energy, can halve or double a heavy mass.", "Values are capped at 50 mₑ. A heavier mass is only rough, and the interpolation's noise can make it far too light.", "In reality an actinide's 5f bands are much changed by spin–orbit coupling and by correlation, which are left out, so the figures for any edge that is made of them are only a rough guide.", "The remaining notes are on the crystal's structure and ground state.", "A partly filled 5f shell has several states in r²SCAN, and a calculation can end in one that is up to 0.1 eV per atom above the lowest, with another gap and another ranking of the magnetic orders.", "The ground state's moments on neptunium are the spins alone, without the orbital moments that spin–orbit coupling brings. The real moments on neptunium, and their order, may be quite different, or they may vanish.", "r²SCAN puts the filled 5f levels of neptunium too high and the empty ones too low, so the real gap may be much wider than r²SCAN's.", "The ground state's two gaps alone don't show whether spin–orbit coupling has inverted the bands.", "With spin–orbit coupling a gap in r²SCAN+rVV10 is usually too narrow, unless the bands are inverted, so it needn't be nearer the real one than the gap without.", "r²SCAN+rVV10 can choose the wrong magnetic order, or give one to a crystal that really has none."], "caution": "Some of these results are doubtful; see the notes after them.", "values": {"electron_mass_mₑ": 0.67, "electron_masses_by_direction_mₑ": {"along b": 0.42, "normal to the bc plane": 0.85, "along c": 1.1}, "electron_density_of_states_mass_mₑ": 1.1, "effective_density_of_conduction_states_at_300_K_per_cm3": 3e+19, "distance_to_the_next_conduction_band_of_its_spin_eV": 0.03, "hole_mass_mₑ": 0.77, "hole_masses_by_direction_mₑ": {"along b": 0.26, "at 4° from a": "over 50", "at 4° from the normal to the ab plane": "over 50"}, "hole_density_of_states_mass_mₑ": 2.7, "effective_density_of_valence_states_at_300_K_per_cm3": 1.1e+20, "distance_to_the_next_valence_band_of_its_spin_eV": 0.35}, "structure": {"cell": {"a": 7.229, "b": 4.167, "c": 8.217, "beta": 106.91}, "sites": [["Rb", "1a", 0, 0, 0], ["Rb", "1e", 0.5, 0.5, 0], ["Sc", "1f", 0, 0.5, 0.5], ["Np", "1g", 0.5, 0, 0.5], ["Se", "2m", 0.2148, 0, 0.6904], ["Se", "2n", 0.2501, 0.5, 0.3029]], "relaxed_in": "r²SCAN+rVV10", "starting_structure": "a calculated one from the Alexandria database"}, "ground_state": {"method": "r²SCAN+rVV10", "program": "dft", "energy_above_hull_meV_per_atom": 20, "magnetic_order": "antiferromagnetic", "kind_of_order_is_decided_in_this_method": false}, "notes_on_the_results": {"notes": ["Spin–orbit coupling, which is left out, takes much of r²SCAN+rVV10's gap, so the real masses may be far from these, and even several times lighter.", "Holes: 0.26 mₑ along b, 55 at 4° from a and 120 at 4° from the normal to the ab plane, with a harmonic mean of 0.77. Their density-of-states mass, with all bands and valleys, is 2.74 mₑ. At the edge's own wavevector, the next band of its spin lies 0.44 eV lower. Among the states within 0.1 eV of the edge, that vertical distance falls to about 0.35 eV.", "The gap of these bands, 0.54 eV, is well under HSE06's, 1.46, so a light band's mass is probably too light.", "The magnetic cell is twice as large as the crystal's primitive cell. That folds the bands, so the next band can be the same one, brought from another wavevector.", "The remaining notes are on the crystal's structure and ground state.", "The magnetic order is undecided, since the lowest states are too close to rank with confidence.", "The gap depends on the order: in r²SCAN+rVV10 and on the same k-points, another state, with a net moment of 4.0 μB per formula unit, has a gap that is 0.22 eV narrower."]}, "run_times": {"this_property": ["r²SCAN+rVV10 single point with band energies, 6 runs (16 atoms, 96 k-points, spin-polarised): from 8.5 min (bands at 253 k-points) to 16 min (bands at 236 k-points) on 16 vCPUs (Intel Xeon), summing to 68 min.", "BoltzTraP2, band interpolation and Boltzmann transport (16 atoms, 10 bands, 598 irreducible k-points): 28 s on 4 vCPUs (AMD EPYC).", "Together these used 18 vCPU-hours."]}}